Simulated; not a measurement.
{"formula": "Y2Co3ZnGe4", "space_group": "P-4m2", "property": "electric field gradients and quadrupole couplings", "method": {"name": "r²SCAN", "program": "dft", "known_error": "In our tests on 74 crystals, none a known magnet or with a U, 83 quadrupole couplings lay typically 10% from the measured ones, but small ones can be far off, and in four salts with nearly degenerate d orbitals Fe's Mössbauer splittings were mostly 1.6 to 3 times too large."}, "notes": ["The gradients are for atoms at rest. Vzz is the tensor's principal value of largest size. A coupling is the size of eQVzz/h, for the isotope's tabulated quadrupole moment Q (Stone, IAEA, INDC(NDS)-0833, 2021). A site's number counts its element's sites in the structure's order.", "The gradients are those of the magnetic state, whose order, uneven filling of the orbitals or slight distortion can give a site a gradient or an asymmetry that the structure's symmetry forbids. Where it makes a site's atoms differ, the largest is given. An NQR line leaves out the hyperfine field of that order, which would split it.", "The remaining notes are on the crystal's structure and ground state.", "r²SCAN puts the magnetic metals Cr, Fe and Co too low in energy beside many of their compounds, so one that has been made can seem unstable, most of all where that element is among its competing phases.", "r²SCAN can give a metal moments that are too large, or that the real one lacks, and can choose the wrong order."], "caution": "Some of these results are doubtful; see the notes after them.", "values": {"sites": {"Y": {"Vzz_1e21_V_per_m2": 3.13, "asymmetry": 0.39}, "Co1": {"Vzz_1e21_V_per_m2": -8.59, "asymmetry": 0.0, "Vzz_axis": "along c", "isotope": "59Co", "quadrupole_coupling_size_MHz": 87.2, "highest_NQR_line_MHz": 18.7}, "Co2": {"Vzz_1e21_V_per_m2": -0.97, "asymmetry": 0.1, "Vzz_axis": "along c (towards a neighbouring Ge)", "isotope": "59Co", "quadrupole_coupling_size_MHz": 9.9, "highest_NQR_line_MHz": 2.12}, "Zn": {"Vzz_1e21_V_per_m2": 0.33, "asymmetry": 0.0, "isotope": "67Zn", "quadrupole_coupling_size_MHz": 0.961, "highest_NQR_line_MHz": 0.288}, "Ge1": {"Vzz_1e21_V_per_m2": -5.62, "asymmetry": 0.0, "isotope": "73Ge", "quadrupole_coupling_size_MHz": 26.6, "highest_NQR_line_MHz": 4.44}, "Ge2": {"Vzz_1e21_V_per_m2": -5.71, "asymmetry": 0.0, "isotope": "73Ge", "quadrupole_coupling_size_MHz": 27.1, "highest_NQR_line_MHz": 4.51}, "Ge3": {"Vzz_1e21_V_per_m2": 3.98, "asymmetry": 0.35, "isotope": "73Ge", "quadrupole_coupling_size_MHz": 18.9, "highest_NQR_line_MHz": 3.11}}}, "structure": {"cell": {"a": 4.055, "c": 9.878}, "sites": [["Y", "2g", 0, 0.5, 0.2614], ["Co", "1a", 0, 0, 0], ["Co", "2g", 0, 0.5, 0.6186], ["Zn", "1b", 0.5, 0.5, 0], ["Ge", "1c", 0.5, 0.5, 0.5], ["Ge", "1d", 0, 0, 0.5], ["Ge", "2g", 0, 0.5, 0.8506]], "relaxed_in": "r²SCAN", "starting_structure": "a calculated one from the Alexandria database"}, "ground_state": {"method": "r²SCAN", "program": "dft", "energy_above_hull_meV_per_atom": 48, "magnetic_order": "antiferromagnetic"}, "notes_on_the_results": {"notes": ["By Löwdin's projections, Co1's d orbitals hold 7.84 electrons, and dxy + dx²−y² − (dxz + dyz)/2 − dz² is −0.25, with z along the axis of Vzz; Co2's d orbitals hold 8.07 electrons, and dxy + dx²−y² − (dxz + dyz)/2 − dz² is −0.04, with z along the axis of Vzz. These counts move charge from anions to cations, so they compare only between sites with like neighbours, and to about 0.03 electron. A positive imbalance makes Vzz more positive, but uneven p orbitals, which aren't counted, often outweigh it.", "At Y, Zn, Ge1, Ge2 and Ge3, a coarser mesh of k-points may change the gradient by up to a quarter, or by 0.04 × 10²¹ V/m² where it is small."]}, "run_times": {"this_property": ["r²SCAN single point with electric field gradients, 2 runs (20 atoms, spin-polarised): 99 s (294 k-points) and 2.8 min (576 k-points) on 16 vCPUs (AMD EPYC).", "r²SCAN single point (20 atoms, 288 k-points, spin-polarised): 2.2 min on 16 vCPUs (AMD EPYC).", "Together these used 1.8 vCPU-hours."]}}